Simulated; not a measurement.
{"formula": "NbVW4", "space_group": "P4/mmm", "property": "plasma frequency and Fermi velocity", "method": {"name": "r²SCAN", "program": "The DFT code and BoltzTraP2 26.3.1", "known_error": "In our tests on 28 metals, its plasma frequencies missed the measured ones by 13% in the median and were mostly too high, most of all in the magnets Fe and FeSn, at 1.7 and 2.6 times the measured."}, "notes": ["BoltzTraP2 interpolated the bands from 1320 irreducible k-points. The sums over the Fermi surface are at 300 K, without spin–orbit coupling. The plasma frequency is Drude's, unscreened. All electrons are taken to have one mean free path λ, which isn't calculated. Correlations that make electrons heavier are left out."], "values": {"plasma_frequency_eV": 6.56, "rms_fermi_velocity_1e5_m_per_s": 8.49, "resistivity_times_mean_free_path_1e-16_ohm_m2": 10.1, "lowest_plasma_frequency_eV": 5.88, "highest_plasma_frequency_eV": 6.88, "resistivity_times_mean_free_path_along_best_axis_1e-16_ohm_m2": 9.17, "resistivity_times_mean_free_path_along_worst_axis_1e-16_ohm_m2": 12.6}, "structure": {"cell": {"a": 3.154, "c": 9.474}, "sites": [["Nb", "1a", 0, 0, 0], ["V", "1d", 0.5, 0.5, 0.5], ["W", "2g", 0, 0, 0.3392], ["W", "2h", 0.5, 0.5, 0.1748]], "relaxed_in": "r²SCAN", "starting_structure": "a calculated one from the Alexandria database"}, "ground_state": {"method": "r²SCAN", "program": "dft", "energy_above_hull_meV_per_atom": 14, "magnetic_order": "none"}, "notes_on_the_results": {"notes": ["The plasma frequency is 6.88 eV in the ab plane and 5.88 along c, with a root mean square of 6.56. On their own k-mesh, these sums have 0.36 states per eV and atom at the Fermi level.", "The resistivity times λ is 9.17 × 10⁻¹⁶ Ω m² in the ab plane and 12.6 along c, with a harmonic mean of 10.1."]}, "run_times": {"this_property": ["r²SCAN single point with band energies, 5 runs (6 atoms, 486 k-points): from 12 s (bands at 90 k-points) to 24 s (bands at 320 k-points) on 4 vCPUs (AMD EPYC), summing to 94 s.", "r²SCAN single point with band energies, 2 runs (6 atoms, 486 k-points): 7 s (bands at 528 k-points) and 12 s (bands at 1,320 k-points) on 16 vCPUs (AMD EPYC).", "BoltzTraP2, band interpolation and Boltzmann transport, 4 runs (6 atoms, 9 bands): from 10 s (90 irreducible k-points) to 19 s (1,320 irreducible k-points) on 4 vCPUs (AMD EPYC), summing to 52 s.", "Together these used 15 vCPU-minutes."]}}